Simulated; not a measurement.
{"formula": "SnTaO3", "space_group": "C2", "property": "doping limits", "method": {"name": "r²SCAN supercells of the charged native defects, at one k-point, corrected for their size, and set against HSE06's band edges", "program": "VASP 6.6.1, with our DFT code for the band edges and the permittivity, and pydefect 0.10.1 for the correction", "known_error": "Where two crystals' limits differed by 0.75 eV or more, the one with the lower value had reached the higher measured carrier density in 26 of 26 p-type pairs, mostly against three oxides, and 36 of 47 n-type ones, and in wide gaps the limits can be too hopeful by 0.7 eV or more."}, "notes": ["A limit is the Fermi level at which the first of these native defects costs nothing, and says nothing of whether a dopant dissolves or is shallow.", "The values leave out spin–orbit coupling."], "caution": "The crystal's structure or ground state is in some doubt; see the notes after the results.", "structure": {"cell": {"a": 5.303, "b": 9.185, "c": 7.049, "beta": 103.35}, "sites": [["Sn", "2a", 0, 0, 0], ["Sn", "2a", 0, 0.3326, 0], ["Ta", "2b", 0, 0.1632, 0.5], ["Ta", "2b", 0, 0.5016, 0.5], ["O", "4c", 0.0486, 0.3298, 0.3336], ["O", "4c", 0.1436, 0.0267, 0.3299], ["O", "4c", 0.1517, 0.6284, 0.3395]], "relaxed_in": "r²SCAN", "starting_structure": "a calculated one from the Alexandria database"}, "values": {"p_type_limit_above_valence_band_eV": null, "n_type_limit_below_conduction_band_eV": -1.48, "growth_for_these_limits": "the best for each doping"}, "ground_state": {"method": "r²SCAN", "program": "our DFT code", "energy_above_hull_meV_per_atom": 108, "magnetic_order": "none"}, "notes_on_the_results": {"notes": ["The limits are from vacancies of Sn, Ta and O; interstitial Sn, Ta and O; the antisites Sn on Ta, Sn on O, Ta on Sn, Ta on O, O on Sn and O on Ta. Net charges are in brackets, with any spin. The elements' usual charges are no guide here, so each is taken with its electrons paired at growing charges of both signs, up to one that is too great for it, and beyond 4 only as far as its ions' full charges lead. Unpaired electrons are tried where one of those states has a level for them. A listed state needn't be the defect's stable one anywhere in the gap, and at a high charge may include carriers that the host traps beside it. A defect that rebuilds its bonds in a way that wasn't calculated may cost less, which would make a limit too hopeful. The supercell has 60 atoms, and its images lie 9.7 Å apart. There, at one mean-value k-point, away from Γ, VASP relaxed 254 defect structures with PBEsol, and then, with r²SCAN, each defect's best at each charge that it held. A relaxation stops, often at its first step in the second functional, once it is predicted to gain under 4 meV more in the first or 8 meV in the second, and that gain is counted. One that runs out of steps may have up to 50 meV left. The size correction (after Kumagai and Oba) uses a static permittivity of 34 to 53 by axis, from our DFT code's perturbation theory with r²SCAN. That functional gives this crystal next to no gap, so the permittivity is a rough one, from a coarse k-mesh that avoids the points of high symmetry.", "Aligned by the mean electrostatic potential, HSE06's valence-band top lies 0.12 eV below r²SCAN's, and its conduction-band bottom 0.08 eV below r²SCAN's, whose gap is 0.02 eV with the supercell's settings. Since its bands meet or nearly do, r²SCAN's edges needn't be the same states as HSE06's, so whatever rests on them is rough. The chemical potentials are bounded by the crystal's competing phases, calculated in our DFT code with r²SCAN at 0 K, and by O₂ at 1000 K and 1 bar, with free energies from CODATA and the NIST-JANAF tables. Any lower form of its own formula is ignored. These energies put the crystal 108 meV per atom above its competing phases of other formulas, so it is taken as level with them, which narrows the chemical potentials' range or fixes them. No growth is in equilibrium with so unstable a crystal. Its own atoms' chemical potentials are on average 0.11 eV higher than those that are used, and one element's may be many times that, which could shift a limit either way.", "p-type limit: not settled, since the whole cell rearranged around one form of the Sn vacancy (4+) and one form of Sn on O (6+), which might pin first. The structures that did settle put it at 0.59 eV or more, counted from the valence-band top into the gap. With the Fermi level at that value, interstitial Sn (4+) costs nothing. This is with chemical potentials, counted from the elements at 0 K, of 0.00 eV for Sn, −3.93 eV for Ta and −2.80 eV for O, in equilibrium with elemental Sn, solid SnTa₂O₆ from the Materials Project and solid SnO₂ from the Materials Project.", "In that growth, with the Fermi level at the valence-band top, the formation energies, in the order in which the donors would pin it, are −2.36 eV for interstitial Sn (4+), −2.37 eV for interstitial Sn (5+, spin 1/2), −0.93 eV for interstitial Sn (2+), −0.15 eV for interstitial Sn (+, spin 1/2), −0.67 eV for interstitial Ta (5+), −0.52 eV for Sn on O (4+), −0.52 eV for the O vacancy (4+), −0.70 eV for Sn on O (6+), −0.46 eV for Sn on O (7+, spin 1/2), −0.16 eV for the Sn vacancy (4+), 0.04 eV for interstitial O (2+), 0.18 eV for Sn on O (3+, spin 1/2), 0.22 eV for the O vacancy (2+), 0.57 eV for the Sn vacancy (3+, spin 1/2), 1.94 eV for Ta on O (7+), 1.03 eV for Sn on Ta (3+), 2.30 eV for Ta on O (6+, spin 1/2), 0.80 eV for the Sn vacancy (2+), 2.14 eV for interstitial Ta (4+, spin 1/2), 1.21 eV for O on Sn (2+), 1.40 eV for Sn on O (2+), 0.75 eV for Sn on Ta (+), 3.78 eV for Ta on O (5+), 2.30 eV for interstitial Ta (3+), 0.92 eV for interstitial O (+, spin 1/2), 3.85 eV for Ta on O (4+, spin 1/2), 3.41 eV for Ta on Sn (3+), 4.22 eV for Ta on O (3+), 1.44 eV for the Sn vacancy (+, spin 1/2), 3.20 eV for interstitial Ta (2+, spin 1/2), 3.69 eV for Ta on Sn (2+, spin 1/2), 1.89 eV for O on Sn (+, spin 1/2), 5.17 eV for Ta on O (2+, spin 1/2), 4.03 eV for Ta on Sn (+), 4.14 eV for interstitial Ta (+), 6.42 eV for Ta on O (+) and 9.77 eV for O on Ta (+). Where a defect costs more at a greater charge, by these energies it never takes that charge with the Fermi level in the gap. For the Ta vacancy (+), the Ta vacancy (3+), interstitial O (4+), Sn on Ta (2+), a lower form of Ta on Sn (3+), a lower form of Ta on O (5+), O on Sn (4+), a lower form of O on Ta (+) and O on Ta (3+) there is only a rough estimate from PBEsol, by which each would pin the Fermi level later. Interstitial Sn (4+) has 3 O at 2.14 to 2.18 Å, and one Sn atom has moved 1.8 Å away from it.", "n-type limit: −1.48 eV, counted from the conduction-band bottom into the gap, and so inside the band. Only with the Fermi level there would O on Sn (4−) cost nothing. This is with chemical potentials, counted from the elements at 0 K, of 0.00 eV for Sn, −3.17 eV for Ta and −3.06 eV for O, in equilibrium with elemental Sn, solid SnTa₂O₆ from the Materials Project and solid Ta₂O₅ (structure by analogy). The limit depends on how stable solid Ta₂O₅ really is, for which only a predicted structure was used.", "In that growth, with the Fermi level at the conduction-band bottom, the formation energies, in the order in which the acceptors would pin it, are 5.93 eV for O on Sn (4−), 5.96 eV for the Sn vacancy (4−), 4.66 eV for the Sn vacancy (3−, spin 1/2), 7.93 eV for the Ta vacancy (5−), 3.22 eV for the Sn vacancy (2−), 5.08 eV for O on Sn (3−, spin 1/2), 5.21 eV for the Ta vacancy (3−), 3.59 eV for interstitial Sn (2−), 3.70 eV for O on Sn (2−), 10.88 eV for O on Ta (5−), 2.30 eV for Sn on Ta (−), 2.39 eV for interstitial Sn (−, spin 1/2), 4.93 eV for the Ta vacancy (2−, spin 1/2), 2.59 eV for the Sn vacancy (−, spin 1/2), 10.63 eV for the O vacancy (4−), 9.51 eV for O on Ta (3−), 3.19 eV for O on Sn (−, spin 1/2), 7.46 eV for the O vacancy (2−), 8.92 eV for O on Ta (2−, spin 1/2), 4.52 eV for the Ta vacancy (−), 5.31 eV for Ta on Sn (−), 6.11 eV for the O vacancy (−, spin 1/2), 7.34 eV for interstitial Ta (−) and 9.98 eV for O on Ta (−). Where a defect costs more at a greater charge, by these energies it never takes that charge with the Fermi level in the gap. For a lower form of the Ta vacancy (−), a lower form of O on Ta (−) and a lower form of O on Ta (3−) there is only a rough estimate from PBEsol, by which each would pin the Fermi level later. O on Sn (4−) has 2 Sn at 2.08 to 2.14 Å, 1 Ta at 2.20 Å and 2 O at 2.41 to 2.44 Å, where Sn had 2 O at 2.31 Å (of which 1 O is now 3.31 Å away), and lies 1.7 Å off the site, and one Sn atom has moved 2.5 Å towards the defect's site.", "The Ta vacancy (4−), the O vacancy (3−), interstitial Sn (4−), interstitial Sn (3−), interstitial Ta (3−), interstitial Ta (2−), interstitial O (2−), interstitial O (−), Sn on Ta (3−), Sn on Ta (2−), Sn on O (2−), Sn on O (−), Ta on Sn (3−), Ta on Sn (2−), Ta on O (−), O on Sn (6−), O on Sn (5−), O on Ta (7−) and O on Ta (6−) are left out, since each doesn't hold that charge here, and gives electrons to the conduction band or to distant atoms. A hole or an electron in a wide orbital that is made of a band's own states is taken to move with that band's edge from r²SCAN to HSE06. The formation energies above include that change, which is −0.08 eV for interstitial Sn (+, spin 1/2), −0.15 eV for interstitial Ta (+), −0.08 eV for interstitial Ta (2+, spin 1/2), −0.08 eV for interstitial O (+, spin 1/2), −0.08 eV for Sn on O (3+, spin 1/2), −0.15 eV for Ta on O (+), −0.08 eV for Ta on O (2+, spin 1/2), −0.15 eV for the O vacancy (4−), −0.30 eV for interstitial Sn (2−), −0.15 eV for interstitial Sn (−, spin 1/2), −0.15 eV for interstitial Ta (−) and −0.15 eV for Ta on Sn (−). Far inside a band, a charge state that wasn't calculated can form first. So may one that the defect doesn't hold at the band's edge. Such a limit can therefore be too hopeful, by up to about 1 eV.", "The remaining notes are on the crystal's structure and ground state.", "The ground state's bands, in r²SCAN, touch or overlap only slightly, and that functional can close a real gap."]}, "run_times": {"this_property": ["Our DFT code, r²SCAN single point (10 atoms, 75 k-points): 5 s on 4 vCPUs (AMD EPYC 9R45).", "Our DFT code, HSE06 single point with band energies, 6 runs (10 atoms, 80 k-points): from 72 s (bands at 1 k-point) to 3.9 min (bands at 10 k-points) on 16 vCPUs, summing to 16 min.", "Our DFT code, HSE06 single point (10 atoms, 80 k-points): 64 s on 16 vCPUs (AMD EPYC).", "Our DFT code, r²SCAN single point with band energies (10 atoms, 147 k-points, bands at 4 k-points): 10 s on 4 vCPUs (AMD EPYC).", "Our DFT code, r²SCAN DFPT permittivity and Born charges with their ground state (10 atoms, 45 k-points): 6.4 min on 4 vCPUs (Intel Xeon 6975P-C).", "Our DFT code, r²SCAN DFPT Γ-point phonons with their ground state (10 atoms, 45 k-points): 38 min on 4 vCPUs (Intel Xeon Platinum 8488C).", "pydefect, finite-size charge corrections, 317 runs: 2 to 5 s each on 4 vCPUs, summing to 15 min.", "Its runs, timed or not, include those on the perfect crystal, and any on an element, but not those behind its hull of competing phases."]}}